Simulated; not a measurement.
{"formula": "AgBi5S8", "space_group": "F-43m", "property": "piezoelectric response", "method": {"name": "r²SCAN+rVV10, from the Berry phases and stresses of strained cells, the Born charges and the vibrations at Γ, at 0 K, with the response to a field in r²SCAN", "program": "dft", "known_error": "In our tests of r²SCAN on three crystals like wurtzite, d₃₃ was 2 to 20% from the measured one, and a soft crystal's coefficients, or those whose electrons' and atoms' parts largely cancel, can be much further off."}, "notes": ["The coefficients are the independent ones of one domain, in Voigt's notation, with x along a and y in the plane of a and b. e is for a held strain, and d for a free crystal. Both change sign in the inverted crystal.", "The values leave out spin–orbit coupling.", "The remaining notes are on the crystal's structure and ground state.", "r²SCAN+rVV10 puts Cu's and Ag's filled d levels too high, so such a compound's gap is typically 0.6 to 1.1 eV too narrow, and can close.", "With spin–orbit coupling a gap in r²SCAN+rVV10 is usually too narrow, so it needn't be nearer the real one than the gap without."], "caution": "Some of these results are doubtful; see the notes after them.", "structure": {"cell": {"a": 11.561}, "sites": [["Ag", "4a", 0, 0, 0], ["Bi", "4c", 0.25, 0.25, 0.25], ["Bi", "16e", 0.6295, 0.6295, 0.6295], ["S", "16e", 0.3829, 0.3829, 0.3829], ["S", "16e", 0.87, 0.87, 0.87]], "relaxed_in": "r²SCAN+rVV10", "starting_structure": "a calculated one from the Alexandria database"}, "values": {"largest_longitudinal_e_C_per_m2": 0.1, "largest_longitudinal_d_pC_per_N": 5.7, "largest_shear_d_pC_per_N": 9.9, "size_of_hydrostatic_d_pC_per_N": 0.0, "largest_longitudinal_g_mV_m_per_N": 25.4, "largest_thickness_coupling_k2_percent": 0.1, "largest_shear_thickness_coupling_k2_percent": 0.4, "largest_clamped_film_e31f_C_per_m2": 0.13, "largest_harvesting_figure_GPa": 0.07, "e_C_per_m2": {"e14": 0.09}, "d_pC_per_N": {"d14": 9.9}, "elastic_constants_GPa": {"C11": 68.0, "C12": 53.4, "C44": 8.8}}, "ground_state": {"method": "r²SCAN+rVV10", "program": "dft", "energy_above_hull_meV_per_atom": 65, "magnetic_order": "none"}, "notes_on_the_results": {"notes": ["The longitudinal e is largest in size along [111], at +0.10 C/m². Of that, −0.25 comes from the electrons with the atoms held, and +0.35 from the atoms' shifts, to which the vibration at 108 cm⁻¹ (51% S and 45% Bi, by kinetic energy) gives +0.50.", "A plate's most nearly longitudinal thickness vibration has a coupling k² of up to 0.1%, with the plate's normal along [111]. Along it, the static permittivity with the cell held is 25.4, and the stiffness against stretching is 70 GPa. A shear thickness vibration's k² is up to 0.4%, with the normal along [110]. Its motion is along (x, y, z) = (0.00, 0.00, 1.00), with an e of 0.09 C/m² in size and a stiffness at zero field of 8.8 GPa. The static permittivity along that normal is 25.4.", "In a film that its substrate holds in the plane, the transverse coefficient e₃₁,f, which is the charge on its faces for a stretch in the plane, is up to 0.13 C/m² in size, with the film's normal along (x, y, z) = (0.53, 0.53, 0.66). With that normal, e₃₁,f is −0.13 C/m² for a stretch along (x, y, z) = (0.71, −0.71, 0.00), against −0.12 for one across that. Of the −0.13, +0.31 comes from the electrons with the atoms held, and −0.44 from the atoms' shifts, to which the vibration at 108 cm⁻¹ (51% S and 45% Bi, by kinetic energy) gives −0.64. The harvesting figure e₃₁,f²/ε is up to 0.07 GPa, with the normal along (x, y, z) = (0.53, 0.53, 0.66), where the film's relative permittivity is 25.4.", "In size, the largest longitudinal d is 5.7 pC/N, along [111]. The largest voltage coefficient g of a plate with electrodes on its faces, which is d over the free crystal's permittivity, both along its normal, is 25.4 mV m/N, along [111]. The largest shear coefficient of any cut is 9.9 pC/N in size, with the field along [001], and the shear in the plane normal to the field. The crystal isn't polar, so an equal pressure on all sides gives no polarisation.", "The electrons' and the atoms' parts largely cancel, so e and the figures that follow from it are rough."]}, "run_times": {"this_property": ["r²SCAN+rVV10 finite-difference Γ-point phonons with their ground state (14 atoms, 4×4×4 k-mesh): 56 s on 16 vCPUs (AMD EPYC).", "r²SCAN DFPT permittivity and Born charges with their ground state (14 atoms, 4×4×4 k-mesh, further k-points of its own for the field's response): 13 s on 16 vCPUs (AMD EPYC).", "r²SCAN+rVV10 single point with Berry-phase polarisation, 3 runs (14 atoms, 4×4×4 k-mesh): 11 to 17 s each on 4 vCPUs (AMD EPYC), summing to 45 s.", "Together these used 21 vCPU-minutes."]}}